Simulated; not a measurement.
{"formula": "CaCdFeF6", "space_group": "P4_2nm", "property": "Bader charges", "method": {"name": "r²SCAN+U (U = 2.5 eV on Fe), with Bader's analysis of the density", "program": "our DFT code", "known_error": "In our tests on over 100 crystals, our DFT code's and VASP's mean charges of an element differed by 0.01 e in the median, and by about 0.3 e at most, in perchlorates, where our DFT code's match a calculation with all the electrons."}, "notes": ["A Bader charge is not an oxidation state: in a salt it's usually smaller, and in an alloy it also counts how the atoms share the space.", "Our own script averages the atoms' charges, and gives any maximum of the density on a bond between two like atoms of a non-metal or metalloid to those atoms.", "The remaining notes are on the crystal's structure and ground state.", "In our tests on five chlorides and bromides, the gap in r²SCAN with a U was up to 1.5 eV too narrow. We have tested no fluoride, whose gap may be several eV too narrow.", "r²SCAN+U can choose the wrong magnetic order, or give one to a crystal that really has none."], "caution": "The crystal's structure or ground state is in some doubt; see the notes after the results.", "values": {"mean_charges_e": {"Ca": 1.69, "Cd": 1.51, "Fe": 1.61, "F": -0.8}, "mean_basin_volumes_Å3": {"Ca": 11.8, "Cd": 14.6, "Fe": 10.0, "F": 15.5}}, "structure": {"cell": {"a": 4.996, "c": 10.363}, "sites": [["Ca", "2a", 0, 0, 0], ["Cd", "2a", 0, 0, 0.3316], ["Fe", "2a", 0, 0, 0.6659], ["F", "4c", 0.1867, 0.1867, 0.5067], ["F", "4c", 0.1897, 0.1897, 0.8247], ["F", "4c", 0.212, 0.212, 0.1666]], "relaxed_in": "r²SCAN+U (U = 2.5 eV on Fe)", "starting_structure": "a calculated one from the Alexandria database"}, "ground_state": {"method": "r²SCAN+U", "program": "our DFT code", "energy_above_hull_meV_per_atom": 52, "magnetic_order": "ferromagnetic", "kind_of_order_is_decided_in_this_method": false}, "notes_on_the_results": {"notes": ["The remaining notes are on the crystal's structure and ground state.", "The magnetic order is undecided, since the lowest states are too close to rank with confidence.", "The gap depends on the order: in r²SCAN+U and on the same k-points, another state, with opposed spins and no net moment, has a gap that is 0.11 eV wider."]}, "run_times": {"this_property": ["Our DFT code, r²SCAN+U single point with Bader charges (18 atoms, 144 k-points, spin-polarised): 2.5 min on 4 vCPUs (Intel Xeon)."]}}